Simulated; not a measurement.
{"formula": "NiTi(PO4)2", "space_group": "P2_1/m", "property": "band gap", "method": {"name": "HSE06, without phonons or spin–orbit coupling", "program": "dft", "known_error": "In our tests on 44 magnetic insulators of 3d metals, HSE06 missed the measured gap, mostly an edge of absorption, by 0.7 eV on average, and was usually too wide."}, "notes": ["Whether the gap is direct is judged in the zone of the magnetic cell, which is twice as large as the crystal's primitive cell and folds its bands.", "Excitations within a partly filled d shell can absorb light far below this gap.", "The remaining notes are on the crystal's structure and ground state.", "r²SCAN+U can choose the wrong magnetic order, or give one to a crystal that really has none."], "structure": {"cell": {"a": 4.815, "b": 5.795, "c": 9.826, "beta": 91.04}, "sites": [["Ni", "2e", 0.0485, 0.25, 0.2726], ["Ti", "2e", 0.4592, 0.25, 0.7728], ["P", "2e", 0.5763, 0.25, 0.0951], ["P", "2e", 0.8798, 0.25, 0.5924], ["O", "2e", 0.1887, 0.25, 0.6323], ["O", "2e", 0.2674, 0.25, 0.1073], ["O", "2e", 0.6539, 0.25, 0.9435], ["O", "2e", 0.8362, 0.25, 0.4423], ["O", "4f", 0.2709, 0.5482, 0.3319], ["O", "4f", 0.2784, 0.5412, 0.8313]], "relaxed_in": "r²SCAN+U (U = 2.4 eV on Ni and 1.4 eV on Ti)", "starting_structure": "a calculated one from the Materials Project"}, "values": {"band_gap_eV": 4.18, "gap_type": "direct", "least_direct_gap_eV": 4.18, "sizes_of_the_largest_moments_within_atomic_spheres_μB": {"Ni": 1.72}}, "ground_state": {"method": "r²SCAN+U", "program": "dft", "energy_above_hull_meV_per_atom": 32, "band_gap_eV": 3.11, "magnetic_order": "antiferromagnetic"}, "notes_on_the_results": {"notes": ["The remaining notes are on the crystal's structure and ground state.", "Another structure of this formula, one from the Materials Project in space group R3, lies 8 meV per atom below the crystal."]}, "run_times": {"this_property": ["HSE06 single point with band energies (48 atoms, 12 k-points, bands at 5 k-points, spin-polarised): 63 s on 32 vCPUs (AMD EPYC)."]}}